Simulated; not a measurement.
{"formula": "SnGe3Te4", "space_group": "Pmn2_1", "property": "relaxed structure and formation energy", "method": {"name": "r²SCAN+rVV10", "program": "dft", "known_error": "On compounds with a large volume per atom in our tests, it missed measured formation enthalpies by 0.06 eV per atom and volumes by 1.7% on average. Its competing phases and elements may have used one too. Put on one zero, their energies agreed within 0.13 meV per atom in nine of ten, but about one magnetic run in fifty ended in another state."}, "notes": ["A learned potential took the relaxation's first steps, and DFT finished it. No distortion of lower symmetry was looked for, except any that an order of spins or orbitals brings, so the crystal may be unstable against one.", "The values with spin–orbit coupling rest on a further run, with no atom moved. All the others leave it out.", "The hull is built from a list of measured and predicted phases of these elements, in the same method. Most of those were relaxed by a learned potential and then loosely by DFT, which in a few left the potential's cell as it was.", "A label such as Ge1 counts that element's sites, in the structure's order.", "The formation energy is relative to grey Sn, diamond Ge and trigonal Te.", "Our list of phases has no other structure of this formula, so none was compared.", "Without spin–orbit coupling, a narrow gap in r²SCAN+rVV10 of a compound of Sb, Te, Hg or Tl can be too wide as well as too narrow."], "caution": "Some of these results are doubtful; see the notes after them.", "values": {"formation_energy_eV_per_atom": -0.082, "energy_above_hull_meV_per_atom": 41, "cohesive_energy_eV_per_atom": 3.29, "band_gap_eV": 0.56, "gap_is_direct": true, "least_direct_gap_eV": 0.56, "density_g_per_cm3": 6.16, "volume_Å3_per_atom": 28.54, "magnetic_order": "none", "formation_energy_with_spin_orbit_eV_per_atom": -0.074, "band_gap_with_spin_orbit_eV": 0.49, "least_direct_gap_with_spin_orbit_eV": 0.49, "dimensions_of_bonding": 3, "is_polar": true, "nearest_neighbours_Å": {"Ge–Te": 2.78, "Sn–Te": 2.97}, "neighbours": {"Sn": "6 Te at 2.97 to 3.18 Å [SnTe₆ octahedron, angles 86 to 94°]", "Ge1": "6 Te at 2.80 to 3.36 Å", "Ge2": "6 Te at 2.78 to 3.37 Å [GeTe₆ octahedron, uneven bonds, angles 82 to 99°]", "Te1": "4 Ge (1 at 2.86, 2 at 3.04 and 1 at 3.28 Å) and 2 Sn at 2.97 and 3.18 Å", "Te2": "4 Ge (1 at 2.80, 2 at 3.06 and 1 at 3.36 Å) and 2 Sn at 3.03 and 3.11 Å", "Te3": "5 Ge (3 at 2.78 to 2.97 and 2 at 3.34 to 3.37 Å) and 1 Sn at 3.12 Å"}, "lowest_mixture_of_other_formulas": [{"formula": "GeTe", "space_group": "R-3m", "share_of_atoms": 0.75, "formation_energy_eV_per_atom": -0.069, "structure_is_from": "Alexandria"}, {"formula": "SnTe", "space_group": "Fm-3m", "share_of_atoms": 0.25, "formation_energy_eV_per_atom": -0.283, "structure_is_from": "the Materials Project"}], "energy_above_that_mixture_meV_per_atom": 41}, "structure": {"cell": {"a": 12.126, "b": 6.128, "c": 6.145}, "sites": [["Sn", "2a", 0, 0.2387, 0], ["Ge", "2a", 0, 0.7777, 0.4872], ["Ge", "4b", 0.2495, 0.2838, 0.4846], ["Te", "2a", 0, 0.2435, 0.5167], ["Te", "2a", 0, 0.7458, 0.033], ["Te", "4b", 0.2435, 0.7411, 0.5326]], "relaxed_in": "r²SCAN+rVV10", "before_relaxation": {"source": "a calculated one from the Alexandria database", "space_group": "Pmn2_1", "cell": {"a": 12.234, "b": 6.18, "c": 6.24}, "sites": [["Sn", "2a", 0, 0.2409, 0], ["Ge", "2a", 0, 0.7734, 0.4865], ["Ge", "4b", 0.2494, 0.2797, 0.4856], ["Te", "2a", 0, 0.2449, 0.5181], ["Te", "2a", 0, 0.7451, 0.0358], ["Te", "4b", 0.243, 0.7431, 0.5354]]}}, "notes_on_the_results": {"notes": ["With a gap as narrow as this crystal's, r²SCAN+rVV10 can put the wrong valley lowest, as it does in Ge.", "Through its 6 Te, Sn shares edges with 12 Ge, and corners with 4 Sn (Sn–Te–Sn 172 to 179°) and 2 Ge. Through its 6 Te, Ge1 shares edges with 4 Sn and 8 Ge, and corners with 2 Sn and 4 Ge (Ge–Te–Ge 173°). Through its 6 Te, Ge2 shares edges with 4 Sn and 8 Ge, and corners with 6 Ge (Ge–Te–Ge 167 to 173°).", "The relaxed crystal is itself among the listed phases, one from Alexandria.", "No moments survive from a start with parallel spins.", "The band gap is direct, at a point near k = (0, 0.5, 0.45). Here k is in the reciprocal axes of the conventional cell."]}, "run_times": {"relaxation_and_ground_state": ["The learned potential PET-MAD, first guess at the structure, which DFT may not use (16 atoms): 12 s on 4 vCPUs (AMD EPYC).", "r²SCAN+rVV10 single point, 2 runs (16 atoms): 10 s (24 k-points) and 18 s (18 k-points, spin-polarised) on 4 vCPUs (AMD EPYC).", "r²SCAN+rVV10 single point (16 atoms, 100 k-points): 9 s on 16 vCPUs (AMD EPYC).", "r²SCAN+rVV10 relaxation (16 atoms, 48 k-points, 7 steps): 22 s on 16 vCPUs (AMD EPYC).", "r²SCAN+rVV10 single point with band energies, 5 runs (16 atoms, 48 k-points): from 11 s (bands at 10 k-points) to 37 s (bands at 85 k-points) on 16 vCPUs (AMD EPYC), summing to 1.9 min.", "r²SCAN+rVV10 single point with band energies (16 atoms, 48 k-points, bands at 1 k-point): 13 s on 4 vCPUs (AMD EPYC).", "r²SCAN+rVV10+SOC single point with band energies (16 atoms, 24 k-points, bands at 15 k-points): 35 s on 16 vCPUs (AMD EPYC).", "Together these used 51 vCPU-minutes."]}}